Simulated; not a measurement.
{"material": "amorphous Si₆₅Al₂₅B₁₀ oxynitride with 50% N", "family": "silicate glasses and oxynitrides", "design": {"base": "Si", "second": "B", "second_percent": 10, "third": "Al", "third_percent": 25, "fourth": null, "fourth_percent": 0, "nitrogen": 50}, "nominal_atomic_percent": {"Al": 10.16, "B": 4.07, "N": 29.67, "O": 29.67, "Si": 26.42}, "method": "One cell of this glass, which learned potentials quenched from the melt and DFT then relaxed. One cell's values scatter about the glass's. Springs kept the hot anions from pairing. So fast a quench leaves more disorder than a real glass has, and the composition may really crystallise or unmix. VASP then calculated the cells in r²SCAN+rVV10 at one k-point, without spin. A cell counts as relaxed if no force is over 0.15 eV/Å. A learned potential proposes how the ions follow a strain or a field, and directions in which it slides are pinned. That can leave one cell's modulus a fifth too high. The moduli are Voigt's averages, an upper bound. Neighbours are counted within 1.32 times the cation's usual distance to its three nearest anions, and their means are over the cations. The mean bond length averages each kind of bond's median. The formation energy is from the elements' crystals and molecules, whose runs had their own cutoff and k-meshes, with no correction. The electrons' responses are plain r²SCAN's. The spectrum is of independent electrons on a finer mesh, with the empty bands raised by HSE06's shift. Tauc's line is fitted where α is 30,000 to 200,000 per cm, and no gap is given where it ends well below the cells' lowest transitions. The index is at 633 nm, from ε∞ in a finite field, with that spectrum's dispersion.", "check_against_measurements": {"summary": "Against measurements on dense films and bulk glasses of oxides and oxynitrides, this method's mean error, and its root-mean-square error in a change, were: density 1% low and 5% (45 cases); Young's modulus 18% low and 21% (29 cases); index 1% high and 3% (34 cases); dielectric constant κ 3% low and 37% (76 cases); Tauc gap 13% low and 23% (31 cases, and 1 with no value). Over amorphous materials of all sorts, they were 1% high and 2% for 50 bond lengths, and 1% high and 13% for 53 coordination numbers. No formation energy or thermal conductivity was compared.", "properties": {"density": {"bar": "met", "least_change_taken_as_resolved": "12%"}, "Young's modulus": {"bar": "missed, with an error in a change of 21% (23% among films), against a bar of 11% and 64% for predicting no change", "least_change_taken_as_resolved": "26%"}, "refractive index": {"bar": "missed, with an error in a change of 4.1% among films, against a bar of 3.5% and 19% for predicting no change", "least_change_taken_as_resolved": "7%"}, "dielectric constant κ": {"bar": "missed, with an error in a change of 37% (45% among films), against a bar of 15% and 90% for predicting no change", "least_change_taken_as_resolved": "57%"}, "Tauc gap": {"bar": "missed, with an error in a change of 23%, against a bar of 9% and 39% for predicting no change", "least_change_taken_as_resolved": "26%"}, "mean bond length": {"bar": "missed, with an error in a change of 2.7% among films, against a bar of 2% and 22% for predicting no change", "least_change_taken_as_resolved": "4%"}, "mean coordination number": {"bar": "missed, with an error in a change of 13% (15% among films), against a bar of 10% and 69% for predicting no change", "least_change_taken_as_resolved": "17%"}}}, "caution": "Some of these results are doubtful; see the notes after them.", "atoms_in_the_cell": {"Al": 11, "B": 4, "N": 29, "O": 29, "Si": 25}, "density_g_per_cm3": 2.901, "youngs_modulus_gpa": 184.594, "mean_coordination": 4.05, "mean_bond_length_angstrom": 1.722, "formation_energy_ev_per_atom": -1.973, "static_dielectric_constant": 7.555, "refractive_index": 1.82, "tauc_gap_ev": 5.425, "bulk_modulus_gpa": 121.935, "shear_modulus_gpa": 73.974, "electronic_dielectric_constant": 3.243, "hse06_gap_between_levels_at_gamma_ev": 4.749, "failures": [], "structure_from_the_learned_potential": {"cubic_cell_side_angstrom": 10.312, "positions_angstrom": {"Al": [[4.229, 5.208, 1.715], [5.802, 9.828, 7.531], [2.096, 8.715, 3.173], [7.577, 0.573, 5.52], [0.023, 10.187, 0.032], [6.863, 2.188, 8.463], [4.927, 8.155, 10.106], [8.25, 4.737, 9.086], [1.061, 8.545, 6.521], [7.514, 8.511, 3.295], [1.202, 2.267, 2.66]], "B": [[5.723, 8.431, 5.194], [7.439, 8.772, 0.492], [5.068, 7.183, 7.496], [5.814, 0.634, 0.194]], "N": [[5.086, 7.395, 5.991], [0.108, 3.793, 9.335], [1.583, 0.098, 6.313], [1.294, 4.173, 4.875], [5.491, 8.202, 8.383], [5.157, 3.026, 8.463], [5.277, 5.691, 3.191], [4.362, 5.943, 8.031], [2.52, 7.452, 6.699], [0.667, 8.755, 4.526], [4.39, 0.888, 0.011], [9.425, 6.195, 8.83], [3.155, 10.064, 2.402], [8.348, 3.884, 0.473], [0.245, 1.032, 3.603], [1.958, 6.464, 9.42], [9.28, 4.377, 5.471], [2.851, 2.423, 3.412], [9.709, 8.848, 7.515], [3.665, 5.139, 5.313], [5.787, 8.439, 3.767], [1.599, 7.67, 1.742], [0.098, 6.08, 3.391], [6.831, 1.601, 10.31], [7.287, 2.33, 4.999], [1.467, 5.009, 7.527], [10.045, 1.019, 8.915], [7.433, 0.612, 7.579], [4.215, 0.571, 7.588]], "O": [[6.621, 5.302, 9.117], [3.336, 7.547, 3.905], [8.153, 8.657, 9.655], [7.637, 8.106, 1.609], [6.625, 4.908, 5.626], [8.342, 1.881, 2.237], [9.461, 10.024, 1.491], [9.38, 0.566, 5.976], [2.423, 2.259, 8.932], [0.722, 2.444, 0.85], [6.352, 9.502, 5.832], [8.083, 10.153, 3.785], [0.372, 8.482, 9.859], [10.219, 3.598, 2.626], [3.777, 0.234, 4.915], [8.423, 7.576, 4.401], [6.378, 3.294, 2.302], [4.981, 3.347, 4.444], [7.885, 3.49, 7.612], [3.193, 8.769, 10.187], [6.143, 9.519, 0.401], [2.56, 5.179, 2.241], [0.125, 6.653, 5.943], [1.665, 0.343, 0.295], [4.423, 4.638, 0.143], [4.65, 7.251, 1.352], [2.995, 2.477, 6.095], [5.413, 1.129, 3.2], [0.351, 5.381, 0.884]], "Si": [[0.861, 2.256, 9.378], [9.974, 7.305, 4.492], [0.457, 0.18, 5.048], [4.01, 1.802, 8.786], [7.756, 3.746, 5.927], [9.382, 7.873, 8.856], [2.895, 3.545, 4.849], [7.411, 2.69, 1.172], [3.791, 0.954, 3.453], [3.516, 6.843, 5.463], [5.14, 4.685, 8.997], [1.219, 6.065, 2.112], [5.265, 4.946, 4.729], [10.197, 4.473, 3.991], [6.154, 2.482, 3.709], [0.512, 5.009, 6.163], [2.684, 6.199, 7.866], [10.007, 3.855, 0.792], [0.633, 5.375, 9.014], [3.138, 10.283, 0.726], [9.134, 0.615, 2.767], [3.124, 0.848, 6.29], [9.172, 0.198, 7.66], [4.869, 7.304, 2.998], [1.807, 7.804, 0.093]]}}, "structure_relaxed_by_dft": {"cubic_cell_side_angstrom": 10.306, "positions_angstrom": {"Al": [[4.248, 5.205, 1.717], [5.806, 9.827, 7.531], [2.1, 8.7, 3.172], [7.567, 0.575, 5.515], [0.015, 10.183, 0.032], [6.859, 2.197, 8.46], [4.926, 8.14, 10.099], [8.247, 4.739, 9.088], [1.045, 8.524, 6.511], [7.513, 8.503, 3.292], [1.212, 2.253, 2.64]], "B": [[5.719, 8.436, 5.189], [7.434, 8.781, 0.497], [5.084, 7.187, 7.495], [5.8, 0.651, 0.206]], "N": [[5.087, 7.395, 5.985], [0.099, 3.793, 9.325], [1.578, 0.1, 6.3], [1.297, 4.142, 4.884], [5.516, 8.197, 8.383], [5.154, 3.03, 8.448], [5.289, 5.695, 3.194], [4.361, 5.955, 8.041], [2.516, 7.449, 6.698], [0.663, 8.742, 4.516], [4.381, 0.906, 0.018], [9.413, 6.197, 8.832], [3.166, 10.043, 2.402], [8.338, 3.883, 0.479], [0.239, 1.029, 3.592], [1.956, 6.464, 9.42], [9.272, 4.365, 5.461], [2.853, 2.407, 3.406], [9.694, 8.839, 7.499], [3.658, 5.137, 5.307], [5.782, 8.449, 3.76], [1.59, 7.668, 1.738], [0.112, 6.065, 3.387], [6.824, 1.609, 10.302], [7.276, 2.334, 4.999], [1.457, 5.012, 7.534], [10.046, 1.013, 8.9], [7.431, 0.617, 7.581], [4.217, 0.567, 7.587]], "O": [[6.62, 5.299, 9.105], [3.34, 7.546, 3.908], [8.161, 8.684, 9.652], [7.621, 8.096, 1.606], [6.61, 4.901, 5.635], [8.299, 1.894, 2.265], [9.423, 10.036, 1.479], [9.369, 0.562, 5.966], [2.417, 2.258, 8.92], [0.725, 2.44, 0.839], [6.356, 9.504, 5.833], [8.081, 10.14, 3.792], [0.373, 8.482, 9.847], [10.21, 3.588, 2.618], [3.783, 0.223, 4.914], [8.414, 7.552, 4.394], [6.34, 3.306, 2.295], [4.965, 3.347, 4.439], [7.886, 3.487, 7.61], [3.195, 8.765, 10.171], [6.13, 9.52, 0.399], [2.576, 5.177, 2.24], [0.126, 6.645, 5.938], [1.655, 0.327, 0.317], [4.426, 4.618, 0.148], [4.653, 7.238, 1.347], [3.012, 2.467, 6.092], [5.419, 1.122, 3.2], [0.368, 5.363, 0.876]], "Si": [[0.854, 2.263, 9.359], [9.969, 7.291, 4.479], [0.454, 0.18, 5.037], [4.005, 1.808, 8.778], [7.75, 3.746, 5.924], [9.368, 7.872, 8.845], [2.909, 3.534, 4.842], [7.387, 2.701, 1.172], [3.796, 0.941, 3.451], [3.516, 6.842, 5.469], [5.137, 4.684, 8.991], [1.231, 6.058, 2.104], [5.258, 4.949, 4.725], [10.204, 4.458, 3.988], [6.147, 2.485, 3.706], [0.511, 4.995, 6.168], [2.681, 6.196, 7.868], [9.994, 3.845, 0.794], [0.627, 5.378, 9.025], [3.139, 10.279, 0.727], [9.111, 0.626, 2.769], [3.121, 0.836, 6.291], [9.164, 0.197, 7.654], [4.876, 7.303, 2.996], [1.806, 7.806, 0.092]]}}, "notes_on_the_results": {"known_limit": "Over the 6 cells of amorphous Si₆₅Al₂₅B₁₀ oxynitride with 50% N, 4 of the 24 B atoms have only two neighbours. The learned potential's fast quench often leaves such atoms, so boron's coordination here, and the properties that depend on it, needn't be a real glass's."}, "run_times": ["melt and quench on the learned potential PET-MAD-S 1.6 (with VASP's single points, to correct its pressure), 6 runs (98 to 101 atoms): 4,175 to 7,965 s each on 4 vCPUs (AMD EPYC).", "r²SCAN+rVV10 relaxation in VASP, 6 runs (98 to 101 atoms): 170 to 438 s each on 16 vCPUs (AMD EPYC, Intel Xeon).", "r²SCAN response to a field in VASP, 4 runs (98 to 101 atoms): 603 to 1,260 s each on 16 vCPUs (AMD EPYC, Intel Xeon).", "r²SCAN+rVV10 force constants in VASP, 4 runs (98 to 101 atoms): 362 to 606 s each on 16 vCPUs (AMD EPYC, Intel Xeon).", "r²SCAN+rVV10 elastic constants in VASP, 6 runs (98 to 101 atoms): 465 to 1,484 s each on 16 vCPUs (AMD EPYC, Intel Xeon).", "HSE06 levels in VASP, 4 runs (98 to 101 atoms): 53 to 121 s each on 16 vCPUs (AMD EPYC).", "r²SCAN optical spectrum in VASP, 4 runs (98 to 101 atoms): 380 to 701 s each on 16 vCPUs (AMD EPYC, Intel Xeon)."]}